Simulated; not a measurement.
{"formula": "Li2SiO3", "space_group": "Cmc2_1", "property": "a structure, formation energy and energy above competing phases from up to four learned potentials", "method": {"name": "a look by learned potentials, starting from the crystal as relaxed in r²SCAN", "program": "UPET 0.3.1; MACE 0.3.16; ASE 3.30", "run_in": "the learned potential PET-MAD", "as_run": ["Learned potentials relaxed the crystal again, with its symmetry kept, so the structure and all values here come from their relaxations and not from DFT's. They give no moments and no gap. This is PET-MAD's structure."], "in_general": "Up to four learned potentials, and not DFT, relax the crystal, its elements and its likeliest competing phases: PET-MAD 1.6 and PET-OMATPES, which learned r²SCAN, and PET-OMat and MACE-MPA-0, which learned PBE. The first that suits it gives the values. None has dispersion or tells magnetic orders apart. For nine in ten dense, nonmagnetic crystals, volume was within 1% of r²SCAN's, and energy above competing phases within 25 meV per atom. ASE relaxes each structure, and our own scripts compare their energies. A gas is taken as a solid, with a fixed correction to r²SCAN's gas in the potentials that learned that functional."}, "notes": ["potential | learned from | space group | volume (Å³ per atom) | formation energy (eV per atom) | height above the lowest mixture (meV per atom)", "Fixed settings of the potentials' relaxations of a crystal and its competing phases, unless a run says otherwise: BFGS moves the atoms and the cell together, in steps of up to 0.15 Å, until the forces are under 0.003 eV/Å or ten energies in a row lie within 0.04 meV per atom. It stops after 300 steps, or fewer in a cell of over 20 atoms, and has then settled only if its energy moved by under 2 meV per atom in the last fifth of those steps."], "structure": {"cell": {"a": 9.354, "b": 5.364, "c": 4.665}, "sites": [["Li", "8b", 0.1741, 0.1562, 0], ["Si", "4a", 0, 0.3282, 0.4959], ["O", "4a", 0, 0.3844, 0.8503], ["O", "8b", 0.1452, 0.1902, 0.4127]], "relaxed_in": "r²SCAN", "starting_structure": "a measured one from the Crystallography Open Database"}, "values": {"volume_in_a_learned_potential_at_its_own_relaxed_structure_in_Å³_per_atom": 9.71, "formation_energy_in_a_learned_potential_at_its_own_relaxed_structures_in_eV_per_atom": -2.746, "energy_above_competing_phases_in_a_learned_potential_at_its_own_relaxed_structures_in_meV_per_atom": -44}, "notes_on_the_results": {"notes": ["Learned potentials relaxed the crystal again, with its symmetry kept, so the structure and all values here come from their relaxations and not from DFT's. They give no moments and no gap. This is PET-MAD's structure.", "Relaxed Li₂SiO₃: space group Cmc2_1, 12 atoms in the primitive cell, 9.71 Å³ per atom, 2.57 g/cm³", "{\"group\": \"Cmc2_1\", \"cell\": {\"a\": 9.338, \"b\": 5.349, \"c\": 4.664}, \"sites\": [[\"Li\", \"8b\", 0.1739, 0.1568, 0], [\"Si\", \"4a\", 0, 0.3277, 0.4959], [\"O\", \"4a\", 0, 0.3834, 0.8505], [\"O\", \"8b\", 0.1454, 0.1898, 0.4121]]}", "Neighbours: Li has 4 O (2 at 1.92, 1 at 1.95 and 1 at 2.14 Å) [LiO₄ tetrahedron, uneven bonds, angles 100 to 119°; 1 more O at 2.76 Å]. Si has 4 O (2 at 1.59, 1 at 1.68 and 1 at 1.69 Å) [SiO₄ tetrahedron, angles 103 to 117°]. O1 has 2 Si at 1.68 and 1.69 Å (124° apart) and 2 Li at 2.14 Å. O2 has 1 Si at 1.59 Å and 3 Li (2 at 1.92 and 1 at 1.95 Å). The shortest Li–Li distance is 2.87 Å, Li–Si 2.97 Å and Si–Si 2.97 Å.", "PET-MAD | r²SCAN | Cmc2_1 | 9.71 | −2.746 | −44", "PET-OMATPES | r²SCAN | Cmc2_1 | 9.68 | −2.747 | −41", "PET-OMat | PBE | Cmc2_1 | 10.10 | −2.548 | −37", "MACE-MPA-0 | PBE | Cmc2_1 | 10.24 | −2.494 | −38", "Each potential's energies are on its own scale. It relaxed the elements too, and the listed phases that were likeliest to compete: 7 compounds of other formulas. In PET-MAD the energy above these competing phases is −44 meV per atom, which is the height above the mixture.", "In PET-MAD and PET-OMATPES, the lowest mixture is 62% Li₆Si₂O₇ (from the Materials Project, space group P-42_1m) and 38% Li₂Si₂O₅ (from the Materials Project, space group Ccc2), by atoms. In PET-OMat and MACE-MPA-0, it is 50% Li₂Si₂O₅ (from the Materials Project, space group Ccc2) and 50% Li₄SiO₄ (from the Materials Project, space group P-1), by atoms.", "Relaxing the crystal took 14 steps in PET-MAD, 11 steps in PET-OMATPES (from PET-MAD's result), 19 steps in PET-OMat and 20 steps in MACE-MPA-0."]}, "run_times": {"this_calculation": ["The learned potentials MACE-MPA-0, PET-MAD, PET-OMat and PET-OMATPES, relaxation in each, 13 runs: from 20 s (1 atom) to 52 s (48 atoms) on 4 vCPUs (AMD EPYC), summing to 7.2 min."]}}